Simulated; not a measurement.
{"formula": "RbNiPu2Se4", "space_group": "Cmcm", "property": "electric field gradients and quadrupole couplings", "method": {"name": "r²SCAN+rVV10", "program": "our DFT code", "known_error": "In our tests on 74 crystals, none a known magnet or with a U, 83 quadrupole couplings lay typically 10% from the measured ones, but small ones can be far off, and in four salts with nearly degenerate d orbitals Fe's Mössbauer splittings were mostly 1.6 to 3 times too large."}, "notes": ["The gradients are for atoms at rest. Vzz is the tensor's principal value of largest size. A coupling is the size of eQVzz/h, for the isotope's tabulated quadrupole moment Q (Stone, IAEA, INDC(NDS)-0833, 2021). A site's number counts its element's sites in the structure's order.", "Spin–orbit coupling is left out, which can move the gradients at and beside Pu. In our tests it moved some heavy elements' by next to nothing, and Bi's in Bi₂Se₃ by over half.", "The gradient at Ni is less sure than the known error says. In our repeats of gradients over 0.3 × 10²¹ V/m² that passed our other checks, our DFT code's and VASP's sizes differed by over a quarter at 17 of 48 sites of Ni and 12 of 44 of Ir, against 4% of all others.", "The gradients are those of the magnetic state, whose order, uneven filling of the orbitals or slight distortion can give a site a gradient or an asymmetry that the structure's symmetry forbids. Where it makes a site's atoms differ, the largest is given. An NQR line leaves out the hyperfine field of that order, which would split it.", "The remaining notes are on the crystal's structure and ground state.", "A partly filled 5f shell has several states in r²SCAN, and a calculation can end in one that is up to 0.1 eV per atom above the lowest, with another gap and another ranking of the magnetic orders. In our tests, r²SCAN's volumes for metals with moments on plutonium ran from 6% too small to 10% too large.", "The ground state's moments on plutonium are the spins alone, without the orbital moments that spin–orbit coupling brings. The real moments on plutonium, and their order, may be quite different, and in many such metals they vanish.", "DFT can miss strong correlation in the 5f bands of plutonium, so the real states at the Fermi level may be quite different.", "Without a U, r²SCAN+rVV10 can turn an insulating sulfide or selenide with moments into a metal, as r²SCAN did GaV₄S₈ in our tests, though most such metals had no gap in HSE06 either.", "r²SCAN+rVV10 can give a metal moments that are too large, or that the real one lacks, and can choose the wrong order."], "caution": "Some of these results are doubtful; see the notes after them.", "structure": {"cell": {"a": 4.155, "b": 14.52, "c": 14.178}, "sites": [["Rb", "4c", 0, 0.1061, 0.25], ["Ni", "4c", 0, 0.8406, 0.25], ["Pu", "8f", 0, 0.366, 0.0589], ["Se", "4a", 0, 0, 0], ["Se", "4c", 0, 0.424, 0.25], ["Se", "8f", 0, 0.2602, 0.6157]], "relaxed_in": "r²SCAN+rVV10", "starting_structure": "a calculated one from the Alexandria database"}, "values": {"sites": {"Rb": {"Vzz_1e21_V_per_m2": -1.56, "asymmetry": 0.32, "Vzz_axis": "along b", "isotope": "87Rb", "quadrupole_coupling_size_MHz": 5.05, "highest_NQR_line_MHz": 2.57}, "Ni": {"Vzz_1e21_V_per_m2": -2.74, "asymmetry": 0.46, "isotope": "61Ni", "quadrupole_coupling_size_MHz": 10.7, "highest_NQR_line_MHz": 5.54}, "Pu": {"Vzz_1e21_V_per_m2": null}, "Se1": {"Vzz_1e21_V_per_m2": -1.8, "asymmetry": 0.56}, "Se2": {"Vzz_1e21_V_per_m2": -9.21, "asymmetry": 0.79}, "Se3": {"Vzz_1e21_V_per_m2": 9.11, "asymmetry": 0.13}}}, "ground_state": {"method": "r²SCAN+rVV10", "program": "our DFT code", "energy_above_hull_meV_per_atom": 29, "magnetic_order": "antiferromagnetic", "kind_of_order_is_decided_in_this_method": false}, "notes_on_the_results": {"notes": ["In 10²¹ V/m², Vzz comes out as +10.4 (asymmetry 0.71) at Pu. That isn't given as a value, since the f shell may be partly filled, and this calculation can't be relied on for which of its orbitals are filled.", "At Ni, Se1, Se2 and Se3, a coarser mesh of k-points may change the gradient by up to a quarter, or by 0.04 × 10²¹ V/m² where it is small.", "The remaining notes are on the crystal's structure and ground state.", "The magnetic order is undecided, since the lowest states are too close to rank with confidence."]}, "run_times": {"this_property": ["Our DFT code, r²SCAN+rVV10 single point with electric field gradients, 2 runs (32 atoms, spin-polarised): 3.4 min (126 k-points) and 4.0 min (56 k-points) on 16 vCPUs (Intel Xeon)."]}}